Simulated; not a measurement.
{"formula": "Li4IrO5", "space_group": "P-1", "property": "dielectric response", "method": {"name": "PBEsol+U (U = 2.5 eV on Ir) perturbation theory, at 0 K, in its magnetic order", "program": "dft", "known_error": "In our tests of PBEsol on magnetic insulators, nearly all with a U, the electronic permittivity was typically 17% above the measured one (17 crystals, whose mean errors ran from 5 to 40%), and the static one typically 15% off, mostly too high, and at worst by about 43% (19, many measured at room temperature), but no tested crystal had a moment on a 4d or 5d metal."}, "notes": ["The indices and the reflectance, at normal incidence, hold well below the gap and above the vibrations, and the polarisability is by Clausius and Mossotti's relation. A single permittivity is a mean over directions, and the single index and the reflectance follow from the mean electronic permittivity. The principal indices are listed lowest first, and the birefringence is their spread.", "Tensors have x along a and y in the plane of a and b, and a Born tensor is that of the atom at its site's listed position, with a row for each direction of the field. An element's sites are numbered in the structure's order.", "The listed frequencies are harmonic, at Γ and transverse, with each degenerate set given once. Stability away from Γ wasn't calculated.", "The values leave out spin–orbit coupling.", "The remaining notes are on the crystal's structure and ground state.", "With spin–orbit coupling a gap in r²SCAN is usually too narrow, so it needn't be nearer the real one than the gap without.", "The magnetic orders were compared without spin–orbit coupling, which is strong on Ir, and can change which is lowest.", "r²SCAN can choose the wrong magnetic order, or give one to a crystal that really has none."], "caution": "Some of these results are doubtful; see the notes after them.", "values": {"static_permittivity": 21.4, "electronic_permittivity": 8.04, "ionic_permittivity": 13.3, "refractive_index": 2.84, "principal_refractive_indices": [2.491, 2.848, 3.132], "birefringence": 0.641, "reflectance_below_the_gap": 0.229, "electronic_polarisability_Å3_per_formula_unit": 14.6, "static_permittivity_tensor": [[20.1, -1.0, -1.1], [-1.0, 18.8, 3.5], [-1.1, 3.5, 25.2]], "electronic_permittivity_tensor": [[8.51, 0.37, -0.94], [0.37, 6.54, 0.67], [-0.94, 0.67, 9.08]], "born_charges_e": [{"site": "Li1", "mean": 0.97, "tensor": [[1.73, -0.46, 0.07], [0.01, 0.35, 0.15], [0, 0.17, 0.83]]}, {"site": "Li2", "mean": 1.26, "tensor": [[0.55, -0.2, -0.48], [-0.2, 1.71, -0.11], [-0.59, -0.14, 1.51]]}, {"site": "Li3", "mean": 1.41, "tensor": [[1.29, 0.08, 0.27], [0.13, 1.71, -0.13], [0.43, -0.35, 1.22]]}, {"site": "Li4", "mean": 1.02, "tensor": [[1.33, 0.04, 0.08], [0.01, 0.29, 0.4], [0.04, 0.33, 1.43]]}, {"site": "Li5", "mean": 1.22, "tensor": [[1.11, 0.27, -0.11], [-0.06, 1.75, -0.35], [-0.13, -0.11, 0.81]]}, {"site": "Ir", "mean": 4.9, "tensor": [[4.83, 0.85, -0.28], [0.55, 4.02, 0.63], [-0.08, 0.59, 5.87]]}, {"site": "O1", "mean": -1.99, "tensor": [[-2.81, -1.24, 0.26], [-0.78, -1.8, 0.16], [0.31, 0.18, -1.37]]}, {"site": "O2", "mean": -1.91, "tensor": [[-1.6, 0.25, -0.85], [0.14, -1.34, 0.34], [-0.85, 0.57, -2.8]]}, {"site": "O3", "mean": -1.94, "tensor": [[-2.54, -0.85, 0.43], [-0.78, -1.78, 0.06], [0.19, 0.08, -1.5]]}, {"site": "O4", "mean": -2.09, "tensor": [[-1.42, 0.52, 0.1], [0.37, -1.79, -0.46], [-0.15, -0.57, -3.05]]}, {"site": "O5", "mean": -1.73, "tensor": [[-1.32, 0.41, 0.3], [0.52, -2.09, -0.68], [0.53, -0.75, -1.79]]}], "infrared_active_frequencies_cm-1": [148, 195, 228, 248, 263, 265, 276, 276, 293, 310, 318, 325, 346, 356, 363, 364, 377, 388, 393, 403, 412, 421, 439, 447, 494, 566, 608, 638, 671, 689], "permittivity_that_each_adds": [2.56, 1.37, 0.12, 0.56, 0.19, 0.51, 0.08, 0.89, 0.12, 0.3, 0.32, 0.15, 1.23, 0.89, 0.58, 0.32, 0.52, 0.19, 0.14, 0.16, 0.5, 0.24, 0.14, 0.31, 0.03, 0.22, 0.39, 0.15, 0.08, 0.08], "other_optical_frequencies_cm-1": [105, 128, 191, 246, 248, 266, 275, 288, 302, 315, 327, 344, 346, 368, 373, 382, 393, 408, 413, 430, 433, 508, 521, 600, 655, 662, 722], "highest_polar_longitudinal_frequency_cm-1": 718}, "structure": {"cell": {"a": 5.036, "b": 5.068, "c": 7.695, "alpha": 108.48, "beta": 101.61, "gamma": 101.18}, "sites": [["Li", "1a", 0, 0, 0], ["Li", "1f", 0.5, 0, 0.5], ["Li", "2i", 0.0753, 0.1964, 0.6923], ["Li", "2i", 0.1976, 0.3928, 0.3949], ["Li", "2i", 0.28, 0.5994, 0.1016], ["Ir", "2i", 0.3928, 0.788, 0.7869], ["O", "2i", 0.0694, 0.6062, 0.8451], ["O", "2i", 0.1644, 0.8093, 0.5678], ["O", "2i", 0.2741, 0.011, 0.2515], ["O", "2i", 0.3689, 0.1759, 0.9573], ["O", "2i", 0.4478, 0.428, 0.6633]], "relaxed_in": "r²SCAN", "starting_structure": "a guess, made by putting other elements into another crystal's structure, and relaxing or resizing it with learned potentials"}, "ground_state": {"method": "r²SCAN", "program": "dft", "energy_above_hull_meV_per_atom": 0, "magnetic_order": "antiferromagnetic"}, "notes_on_the_results": {"notes": ["Perturbation theory here doesn't take r²SCAN with spin, so the crystal was relaxed again in PBEsol+U, with a U of 2.5 eV on Ir. These results are for that crystal, and the structure that is given is the one from which it began. The new cell is 0.3% smaller, and its gap on the k-mesh is 0.69 eV.", "Of the 13.3 that the ions add to the mean permittivity, 2.56 comes from the vibration at 148 cm⁻¹ (kinetic energy 88% Li), 1.37 from that at 195 cm⁻¹ (86% Li) and 1.23 from that at 346 cm⁻¹ (54% Li and 42% O). The polar vibrations' mean frequency, weighted by what each adds and taken over inverse squares, is 238 cm⁻¹.", "The lowest optical vibration's kinetic energy is 71% Ir and 22% O, and the highest one's 95% O.", "With so narrow a gap the electronic permittivity can be far off.", "The structure's symmetry forbids piezoelectricity.", "A separate calculation in HSE06, on the structure that is given, gave a mean electronic permittivity of 4.86. HSE06 was usually the nearer to measurement in our tests on magnets, so this record's electronic permittivity and indices may be too high by more than its known error says. But with so narrow a gap HSE06's can be far off too.", "The remaining notes are on the crystal's structure and ground state.", "Without a U, the gap in r²SCAN of a compound with moments on an open d shell can be several times too narrow."]}, "run_times": {"this_property": ["PBEsol+U single point, 3 runs (40 atoms, spin-polarised): from 20 s (120 k-points) to 2.1 min (192 k-points) on 16 vCPUs (AMD EPYC), summing to 2.8 min.", "PBEsol+U relaxation (40 atoms, 64 k-points, spin-polarised, 6 steps): 3.3 min on 16 vCPUs (Intel Xeon).", "PBEsol+U single point with band energies, 2 runs (40 atoms, 120 k-points, spin-polarised): 47 s (bands at 60 k-points) and 2.6 min (bands at 251 k-points) on 16 vCPUs (AMD EPYC).", "PBEsol+U DFPT Γ-point phonons, permittivity and Born charges with their ground state (40 atoms, 120 k-points, 288-point k-mesh for the field's response in a reduced basis, spin-polarised): 2.6 h on 32 vCPUs (AMD EPYC).", "Together these used 85 vCPU-hours."]}}